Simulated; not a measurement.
{"formula": "In2PaI4Cl2", "space_group": "C2/m", "property": "band gap", "method": {"name": "HSE06, without phonons or spin–orbit coupling", "program": "dft", "known_error": "We have no test on such magnets, and in our tests on four magnetic dioxides of actinides HSE06 missed the measured gap by 0.3 eV on average."}, "notes": ["The least direct gap is taken within one spin.", "Spin–orbit coupling, which is left out, splits a partly filled f shell, and may change this gap markedly.", "Coordinates of k are in the reciprocal axes of the conventional cell.", "The remaining notes are on the crystal's structure and ground state.", "Few compounds of Pa have been made, so a missing competing phase is likelier than usual.", "A partly filled 5f shell has several states in r²SCAN, and a calculation can end in one that is up to 0.1 eV per atom above the lowest, with another gap and another ranking of the magnetic orders.", "r²SCAN puts the filled 5f levels of protactinium too high and the empty ones too low, so the real gap may be much wider than r²SCAN's, as it was by 1.5 to 2 eV in our tests of three dioxides.", "r²SCAN+rVV10 can choose the wrong magnetic order, or give one to a crystal that really has none."], "caution": "The crystal's structure or ground state is in some doubt; see the notes after the results.", "values": {"band_gap_eV": 2.92, "gap_type": "indirect, but nearly direct", "valence_top_at": "Γ", "conduction_bottom_at": "zone-boundary point k = (1, 0, 0)", "least_direct_gap_eV": 2.94, "least_direct_gap_at": "Γ", "band_gap_with_spin_orbit_eV": null}, "structure": {"cell": {"a": 13.04, "b": 8.263, "c": 6.429, "beta": 98.6}, "sites": [["In", "4i", 0.3121, 0, 0.7573], ["Pa", "2a", 0, 0, 0], ["I", "8j", 0.1117, 0.2598, 0.7823], ["Cl", "4i", 0.1527, 0, 0.3067]], "relaxed_in": "r²SCAN+rVV10", "starting_structure": "a calculated one from the Alexandria database"}, "ground_state": {"method": "r²SCAN+rVV10", "program": "dft", "energy_above_hull_meV_per_atom": 48, "band_gap_eV": 1.03, "band_gap_with_spin_orbit_eV": 0.86, "magnetic_order": "ferromagnetic", "kind_of_order_is_decided_in_this_method": false}, "notes_on_the_results": {"notes": ["Both edges belong to the majority spin.", "HSE06 with spin–orbit coupling isn't set up here for magnets. The change that the coupling makes in r²SCAN+rVV10 would leave a gap of 2.76 eV, but what it does to this partly filled shell there needn't hold in HSE06.", "The remaining notes are on the crystal's structure and ground state.", "The crystal's relaxation moved far from the starting structure.", "The ground state's moments on protactinium are the spins alone, without the orbital moments that spin–orbit coupling brings. The real moments on protactinium, and their order, may be quite different, or they may vanish.", "The magnetic order is undecided, since the lowest states are too close to rank with confidence.", "The gap depends on the order: in r²SCAN+rVV10 and on the same k-points, another state, with opposed spins and no net moment, has a gap that is 0.06 eV wider."]}, "run_times": {"this_property": ["HSE06 single point with band energies, 2 runs (9 atoms, 36 k-points, bands at 3 k-points, spin-polarised): 2.6 to 3.8 min each on 16 vCPUs.", "PBEsol+U single point, 2 runs (9 atoms, 9 k-points, spin-polarised): 13 to 29 s each on 4 vCPUs (Intel Xeon).", "PBEsol+U search for the lowest filling of the orbitals (9 atoms, 9 k-points, spin-polarised, light settings): 24 s on 4 vCPUs (Intel Xeon).", "Together these used 1.8 vCPU-hours."]}}